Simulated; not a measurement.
{"material": "amorphous Co₇₄Ge₁₃Sc₁₃", "nominal_atomic_percent": {"Co": 74.0, "Ge": 13.0, "Sc": 13.0}, "how_its_cells_were_made": "The learned potential PET-OMat-S 1.0 cooled 4 melts of about 100 atoms (starting temperature 1600 to 2000 K) at 13 to 16 K/ps, with its pressure corrected to DFT's, to 45% of their starting temperature, and then to 300 K in a few ps. VASP, in r²SCAN at one k-point, with collinear spin from a ferromagnetic start, then relaxed each glass's atoms and volume at 0 K. So fast a quench leaves more disorder than a real glass has, and the composition may really crystallise or unmix.", "cell": "Number 2 of 4. One cell's values scatter about the glass's.", "atoms_in_the_cell": {"Co": 75, "Ge": 13, "Sc": 13}, "structure": {"method": "A learned potential's quench, relaxed in r²SCAN by VASP.", "cubic_cell_side_angstrom": 10.869, "positions_angstrom": {"Co": [[9.75, 7.58, 9.15], [9.11, 10.44, 2.27], [1.61, 0.48, 10.12], [7.54, 0.99, 4.08], [4.09, 5.93, 1.91], [5.47, 4.75, 3.35], [0.72, 5.55, 8.91], [10.46, 4.52, 0.4], [4.72, 0.76, 7.5], [8.69, 6.63, 0.3], [7.31, 7.39, 9.2], [1.19, 7.97, 8.53], [8.9, 0.45, 6.65], [0.08, 1.01, 8.47], [2.3, 10.41, 7.54], [8.18, 4.17, 0.49], [3.49, 8.05, 7.32], [4.06, 3.19, 4.37], [5.94, 4.25, 1.15], [3.06, 1.25, 5.75], [4.06, 7.19, 4.23], [3.17, 9.08, 9.32], [2.7, 4.15, 8.37], [3.47, 3.61, 1.86], [0.69, 3.21, 9.35], [6.17, 6.71, 0.57], [8.04, 9.47, 7.98], [9.29, 2.59, 7.87], [10.11, 6.56, 2.44], [2.5, 1.82, 8.05], [1.26, 4.97, 2.25], [5.0, 7.16, 9.18], [5.59, 9.42, 8.35], [7.73, 5.65, 2.3], [5.3, 0.09, 0.87], [5.04, 8.27, 1.94], [2.03, 4.89, 0.06], [8.57, 0.71, 9.12], [3.5, 7.35, 0.22], [6.9, 1.84, 7.06], [4.62, 3.0, 6.63], [5.28, 1.1, 4.97], [4.62, 5.29, 7.81], [0.91, 2.54, 0.88], [2.35, 3.46, 6.02], [4.25, 4.86, 10.41], [5.26, 9.04, 10.55], [6.26, 0.64, 9.43], [7.36, 2.78, 9.36], [3.0, 1.47, 3.37], [10.11, 0.42, 0.27], [8.13, 8.06, 2.27], [6.73, 4.18, 7.16], [0.35, 4.93, 4.62], [10.14, 8.64, 1.11], [5.93, 9.21, 4.38], [5.14, 2.33, 0.17], [1.61, 10.68, 4.78], [1.22, 8.99, 10.79], [4.98, 2.87, 8.84], [9.74, 1.87, 2.29], [10.59, 8.98, 3.49], [0.64, 1.42, 6.33], [9.61, 2.51, 10.33], [10.61, 6.4, 6.95], [3.26, 9.68, 0.76], [3.92, 0.46, 9.64], [2.82, 6.46, 9.07], [5.44, 2.17, 2.68], [2.9, 2.77, 10.24], [4.16, 9.87, 6.04], [6.43, 3.19, 5.01], [4.82, 5.2, 5.54], [7.5, 3.35, 2.96], [2.85, 5.09, 3.9]], "Ge": [[6.76, 10.17, 2.47], [6.46, 5.07, 9.57], [3.17, 1.22, 1.13], [6.57, 10.41, 6.32], [10.12, 0.36, 4.42], [10.34, 9.8, 9.32], [9.73, 4.21, 2.84], [2.38, 8.56, 5.12], [0.18, 4.01, 6.87], [10.83, 7.14, 4.76], [6.33, 7.02, 3.63], [8.53, 7.34, 7.08], [0.4, 6.74, 0.13]], "Sc": [[3.95, 10.18, 3.34], [0.99, 10.77, 2.12], [9.06, 4.99, 8.76], [1.95, 7.59, 2.47], [8.26, 5.57, 4.95], [2.21, 6.07, 6.35], [7.81, 9.39, 10.76], [7.56, 1.55, 0.99], [8.36, 9.01, 4.77], [5.9, 7.47, 6.5], [1.06, 2.66, 3.8], [10.84, 9.28, 6.59], [9.09, 2.75, 5.26]]}}, "density": {"method": "The volume that VASP's r²SCAN gave after the learned potential's quench.", "known_error": "Against 31 measured amorphous metals it was 3% high on average, and its root-mean-square error in a change was 9%.", "g_per_cm3": 7.69}}